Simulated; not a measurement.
{"formula": "SrCuSeF", "space_group": "P4/nmm", "property": "point defect", "of": {"defect": "Mg on Cu's site"}, "method": {"name": "HSE06 supercell at one k-point, with the atoms held where r²SCAN left them after a search in PBEsol, and corrected for its size", "program": "VASP 6.6.1, with our DFT code for the band gap and the permittivities, and pydefect 0.10.1 for the correction", "known_error": "Twenty donors' levels were 0.13 eV from measured ones on average, but the eight deeper than 0.1 eV were 0.3 off and the worst 1.2."}, "notes": ["Charges from +1 to −1 were calculated, in a supercell of 64 atoms whose images lie 11.5 Å apart. There, at one mean-value k-point, away from Γ, VASP relaxed eleven defect structures with PBEsol, and then, with r²SCAN, the best at each charge that the defect held. A relaxation stops, often at its first step in the second functional, once it is predicted to gain under 4 meV more in the first or 8 meV in the second, and that gain is counted. One that runs out of steps may have up to 50 meV left. The size correction (after Kumagai and Oba) uses a static permittivity of 11.5 to 12.7 by axis.", "Only the nearest neighbours are listed, so longer bonds may be left out.", "The remaining notes are on the crystal's structure and ground state.", "r²SCAN puts Cu's and Ag's filled d levels too high, so such a compound's gap is typically 0.6 to 1.1 eV too narrow, and can close."], "caution": "Some of these results are doubtful; see the notes after them.", "values": {"host_band_gap_eV": 2.49, "stable_charges": [1, 0], "transition_levels": [{"charges": "+1/0", "above_valence_band_eV": 2.46, "below_conduction_band_eV": 0.03, "kind": "shallow donor"}]}, "structure": {"origin_choice": 2, "cell": {"a": 4.05, "c": 8.846}, "sites": [["Sr", "2c", 0.25, 0.25, 0.3392], ["Cu", "2a", 0.75, 0.25, 0], ["Se", "2c", 0.25, 0.25, 0.8318], ["F", "2b", 0.75, 0.25, 0.5]], "relaxed_in": "r²SCAN", "starting_structure": "a calculated one from the Materials Project"}, "ground_state": {"method": "r²SCAN", "program": "our DFT code", "energy_above_hull_meV_per_atom": 0, "magnetic_order": "none"}, "notes_on_the_results": {"notes": ["VASP then ran HSE06 on four of the defect's structures and on the perfect cell, with the atoms held. Those are the states that were stable in r²SCAN or might become so, and the hybrid hasn't tested any other charge. The valence-band top is the perfect cell's highest level, moved by r²SCAN's step from its k-point to the true top, and the gap of 2.5 eV is HSE06's by our DFT code.", "As the Fermi level rises through the gap, the defect's charge goes from +1 to 0. (+1/0) is shallow: no deeper state of its electron was found, and a hydrogen-like model with a calculated band mass of 0.29 free-electron masses binds it by roughly 0.026 eV. No negative state was found to be stable in the gap (though the crossing (+1/−1) lies only 0.05 eV inside the conduction band).", "Counting from the valence-band top, the study from r²SCAN's energies, in the same gap, has (+1/0) at 2.36 eV; (0/−1) at 2.47 eV. That study's energy at a charge of 0 isn't plain r²SCAN's, whose self-interaction tends to spread a carrier. The trapped electron's energy is taken from its orbital, as calculated in the same structure without that carrier. Not all of that study's levels are settled.", "At a charge of +1, it has 4 Se at 2.52 Å and 4 Cu at 2.98 Å, where Cu had 4 Se at 2.51 Å and 4 Cu at 2.86 Å.", "At a charge of −1 the extra electrons spread widely from each of the search's usual starting structures that settled in PBEsol, whose conduction band lies too low. So four distorted starting structures were relaxed again at a k-point where that band lies 0.41 eV higher. The lowest structure that kept those electrons localised was relaxed in r²SCAN at the usual k-point, and kept them there too.", "A shallow level's depth isn't the hybrid's own, since the model takes its mass and permittivity from the study in r²SCAN. HSE06 often makes so wide a gap too narrow, by a few tenths of an eV or, in the widest, by over 2 eV, so levels may lie further from one edge or both than is given, and one just inside the true gap may be missed."]}, "run_times": {"this_property": ["Our DFT code, r²SCAN single point (8 atoms, 64 k-points): 6 s on 4 vCPUs (AMD EPYC).", "Our DFT code, HSE06 single point (8 atoms, 64 k-points): 15 s on 16 vCPUs (AMD EPYC).", "Our DFT code, r²SCAN single point with band energies (8 atoms, 128 k-points, bands at 4 k-points): 8 s on 4 vCPUs (AMD EPYC).", "Our DFT code, r²SCAN DFPT Γ-point phonons, permittivity and Born charges with their ground state (8 atoms, 100 k-points, further k-points of its own for the field's response): 36 s on 16 vCPUs (AMD EPYC).", "pydefect, finite-size charge corrections, 16 runs: 2 to 4 s each on 4 vCPUs, summing to 45 s.", "Its runs, timed or not, include those on the perfect crystal, and the semilocal search for the defect's structures."]}}